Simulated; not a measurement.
{"formula": "KBaFeO3", "space_group": "Cmce", "property": "surface energy and band edges", "of": {"face": "(0 2 1)", "terminations": ["BaFeO2, with K at 0.15 Å beneath it as cut", "Ba, with O at 0.11 Å beneath it as cut"]}, "method": {"name": "r²SCAN+U (U = 2.5 eV on Fe) on a slab, with HSE06 for the band edges that are marked so", "program": "dft", "known_error": "Magnets with a gap are untested, and on ten faces of other crystals ionisation energies were on average 0.8 eV too low in r²SCAN and 0.4 eV off in HSE06, and up to 1.7 and 1.1 too low. No slab in those tests had a U."}, "notes": ["The slab was started in the crystal's magnetic order, and no other was tried at the face.", "The band edges are the crystal's own, and leave out the face's states in the gap, which either side may hold.", "The moments are sizes, for each element's outermost atoms, however deep those lie. Each is within a sphere whose radius is about 0.4 of its atom's shortest bond, so a change in that bond at the face changes the value by that alone.", "The cut breaks 7.3 Ba–O (2.59 to 2.80 Å), 4.9 K–O (2.79 to 2.82 Å) and 1.2 Fe–O (1.86 Å) bonds per nm², for the two new faces together.", "The slab's two sides differ, so its energy and stress are their means, and any pair of numbers is in the order of the terminations.", "With a U, the d or f electrons at a face may have several states, and no other was sought.", "The slab is bare and stoichiometric. A learned potential (PET-OMat) chose its cut and starting positions, from which r²SCAN+U relaxed it, with its middle held. A reconstruction may have been missed.", "The remaining notes are on the crystal's structure and ground state.", "In our tests on oxides, the gap in r²SCAN with a U missed measured ones by 0.5 eV on average, and was about as often too wide as too narrow.", "r²SCAN+U can choose the wrong magnetic order, or give one to a crystal that really has none."], "values": {"mean_surface_energy_J_per_m2": 0.65, "ionisation_energy_eV": [3.66, 3.44], "electron_affinity_eV": [0.31, 0.1], "ionisation_energy_hse06_eV": [4.3, 4.08], "electron_affinity_hse06_eV": [-0.15, -0.38], "filled_surface_states_above_valence_top_eV": 0.25, "empty_surface_states_below_conduction_bottom_eV": 1.7, "mean_tensile_surface_stress_averaged_over_directions_N_per_m": 0.5, "outer_atoms_move_out_from_slab_middle_A": [{"Fe": -0.22, "Ba": 0.01, "O": -0.01}, {"Ba": -0.17}], "moment_within_spheres_of_topmost_atoms_μB": [{"Fe": 3.46}, {"Fe": 3.63}], "their_moment_within_spheres_in_the_crystal_μB": [{"Fe": 3.65}, {"Fe": 3.65}]}, "structure": {"cell": {"a": 5.813, "b": 11.56, "c": 12.803}, "sites": [["K", "8f", 0, 0.0479, 0.1416], ["Ba", "8f", 0, 0.1434, 0.5808], ["Fe", "8f", 0, 0.2304, 0.3365], ["O", "8e", 0.25, 0.2685, 0.25], ["O", "8f", 0, 0.0753, 0.3764], ["O", "8f", 0, 0.1703, 0.9511]], "relaxed_in": "r²SCAN+U (U = 2.5 eV on Fe)", "starting_structure": "a measured one from the Crystallography Open Database", "slab": {"atoms": 144, "thickness_A": 15.8, "surface_cell": {"a": 5.81, "b": 28.09, "gamma": 90.0}}}, "ground_state": {"method": "r²SCAN+U", "program": "dft", "energy_above_hull_meV_per_atom": 0, "magnetic_order": "antiferromagnetic"}, "run_times": {"this_property": ["The learned potential PET-OMat, first guess at the structure, which DFT may not use (48 atoms): 11 s on 4 vCPUs (AMD EPYC).", "The learned potential PET-OMat, screening and relaxations of candidate slabs, 4 runs: from 2.1 min (at most 96 atoms, 1 face) to 13 min (at most 200 atoms, 7 faces) on 16 vCPUs (AMD EPYC), summing to 24 min.", "r²SCAN+U relaxation in a fixed cell, 6 runs (spin-polarised, cell with vacuum): from 57 s (48 atoms, 6 k-points, 6 steps) to 9.8 min (144 atoms, 3 k-points, 6 steps) on 16 vCPUs, summing to 21 min.", "r²SCAN+U single point, 13 runs (spin-polarised): from 26 s (48 atoms, 3 k-points, cell with vacuum) to 8.0 min (144 atoms, 4 k-points, cell with vacuum) on 16 vCPUs, summing to 29 min.", "r²SCAN+U single point with band energies, 4 runs (spin-polarised): from 24 s (48 atoms, 8 k-points, bands at 1 k-point) to 15 min (144 atoms, 4 k-points, bands at 13 k-points, cell with vacuum) on 16 vCPUs (Intel Xeon), summing to 30 min.", "HSE06 single point with band energies (48 atoms, 8 k-points, bands at 3 k-points, spin-polarised): 1.7 min on 32 vCPUs (Intel Xeon).", "HSE06 single point, 3 runs (spin-polarised, cell with vacuum): from 3.8 min (48 atoms, 6 k-points) to 24 min (96 atoms, 3 k-points) on 16 vCPUs (Intel Xeon), summing to 32 min.", "Together these used 37 vCPU-hours.", "These runs were for 3 cuts of its faces together."]}}